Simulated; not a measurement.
{"formula": "RbCeF5", "space_group": "C2/c", "property": "band gap", "method": {"name": "HSE06, without phonons or spin–orbit coupling, but for the values that name the coupling", "program": "dft", "known_error": "In our three tests on gaps that end in an empty f level, HSE06 without spin–orbit coupling lay 0 to 1.1 eV above the measured optical gap."}, "notes": ["HSE06's band edges were sought on its k-mesh, at points where the ground state's bands lie at or near their edges, and where its own levels pointed to a narrower gap. So a place that symmetry doesn't fix is usually taken from those bands, and is only rough.", "The change that spin–orbit coupling makes to the gap is from HSE06 made self-consistent with it.", "Coordinates of k are in the reciprocal axes of the conventional cell."], "structure": {"cell": {"a": 4.51, "b": 16.86, "c": 6.122, "beta": 92.32}, "sites": [["Rb", "4e", 0, 0.1777, 0.25], ["Ce", "4e", 0, 0.4265, 0.25], ["F", "4e", 0, 0.8924, 0.25], ["F", "8f", 0.0166, 0.3287, 0.0259], ["F", "8f", 0.2262, 0.47, 0.589]], "relaxed_in": "r²SCAN", "starting_structure": "a guess, made by putting other elements into another crystal's structure, and relaxing or resizing it with learned potentials"}, "values": {"band_gap_eV": 4.72, "gap_type": "indirect, but nearly direct", "valence_top_at": "near k = (0.34, 0, 0.1)", "conduction_bottom_at": "zone-boundary point k = (0.5, 0.5, 0)", "least_direct_gap_eV": 4.74, "least_direct_gap_at": "near k = (0.34, 0, 0.1)", "band_gap_with_spin_orbit_eV": 4.61, "least_direct_gap_with_spin_orbit_eV": 4.62}, "ground_state": {"method": "r²SCAN", "program": "dft", "energy_above_hull_meV_per_atom": 0, "band_gap_eV": 2.96, "magnetic_order": "none"}, "run_times": {"this_property": ["HSE06 single point with band energies, 2 runs (14 atoms): 68 s (36 k-points, bands at 6 k-points) and 86 s (40 k-points, bands at 5 k-points) on 16 vCPUs (Intel Xeon).", "r²SCAN+SOC single point with band energies (14 atoms, 36 k-points, with a search for the band edges over many further k-points): 10 s on 16 vCPUs (Intel Xeon).", "HSE06+SOC single point with band energies (14 atoms, 36 k-points, bands at 2 k-points): 14 min on 16 vCPUs (Intel Xeon).", "Together these used 4.4 vCPU-hours."]}}